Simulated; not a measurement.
{"property": "XPS core-level shifts at a defect", "host": "Hf₀.₅Zr₀.₅O₂ in hafnia's polar orthorhombic form, with Hf and Zr in alternate (001) planes", "formula": "HfZrO4", "space_group": "Pc", "defect": "Sr on a site of Hf next to an interstitial H", "symbol": "Sr_Hf–H_i(-1)", "charge": -1, "series": ["Core-level shifts of Sr in Hf₀.₅Zr₀.₅O₂ in hafnia's polar orthorhombic form, with Hf and Zr in alternate (001) planes", "Core-level shifts of the host's atoms around a guest on a site of Hf next to an interstitial H in Hf₀.₅Zr₀.₅O₂ in hafnia's polar orthorhombic form, with Hf and Zr in alternate (001) planes"], "method": "Every value is calculated by DFT, and not measured, in the plane-wave PAW program VASP 6.6.1. The cell has 144 sites, on a lattice from r²SCAN in our DFT code, with one mean-value k-point, a cutoff of 410 eV and the PAW files H, Hf_sv_GW, O, Sr_sv and Zr_sv. The start is the lowest state of this charge in an earlier search of many sites, shapes and spins, in r²SCAN and HSE06. Its relaxation is in the meta-GGA r²SCAN, as a closed shell. That state's bonds, charges and core levels are used to choose at most three atoms, within 5.5 Å of the defect. On that structure, r²SCAN, the screened hybrid HSE06 and the GGA PBEsol give each one's binding energy as the difference of two total energies (ΔSCF), without and with a whole core hole. Its electron leaves the cell, the valence electrons relax, and the atoms and the other core electrons are held. The hole has no spin, and there is no spin–orbit coupling. Such an energy holds a constant of the PAW file, so only its shift is given, from a reference in the same supercell. Our own code aligns each cell with the perfect one by its far atoms' core levels, and takes out the potential of a charged defect's images, as Kumagai and Oba's point charges (Phys. Rev. B 89, 195205) in the crystal's calculated static permittivity. Bader charges are from critic2, with the smooth valence density summed in the whole density's basins, so they can differ from all-electron ones. The warm-ups start from neutral atoms' density, which in a charged cell draws a harmless warning from VASP's mixer (BRMIX).", "definitions": "A positive shift is to a higher binding energy. It's that between two peaks of one sample, with one Fermi level, in the limit of few defects. A defect that moves the Fermi level also moves all the peaks together, which isn't counted. A charged defect's own potential is counted, with no screening by free carriers or by a nearby defect of the other sign. The initial-state part is from the Kohn–Sham core level in the ground state, and the screening part is the rest, which is negative where the electrons screen the hole better than at the reference. The final state is the one that an SCF with a closed shell reached, and there are no satellites, widths or intensities. Few atoms lie beside a dilute defect, so a shift doesn't show that its peak could be seen. A small v is a vacancy.", "lab_check": "This method missed its lab check, whose mark was a mean miss of 25%. On 36 shifts of a host's atom with one or two known bonds changed, r²SCAN's mean miss was 0.63 eV, or 56% of the measured shifts' mean size (59% in HSE06 and 52% in PBEsol). Of the 34 that were measured at 0.3 eV or more, it gave 33 the right sign and 1 almost no shift, but it gave the smaller shift of Si–H in silicon the wrong sign. All are lines of O, C, Si, Ge or As, so no metal's line was checked, and none was measured at a lone defect in a bulk crystal. They are of the same bond at a surface, at an interface or in a film, where its strain, screening and charge differ. Our shift was too large in 13 of the 14 where our defect was charged (mostly O–H), and too small in 15 of the 22 where it was neutral. On 6 shifts between two forms of a guest, mostly in heavily doped or implanted samples, r²SCAN's mean miss was 2.55 eV (89%), with every sign right. Most of that miss is from two shifts in SiO₂ between forms of opposite charge, which it made about 2.5 times too large.", "known_error": "In our tests in r²SCAN, a cell about twice as large moved 35 shifts at 16 charged defects by a mean 0.02 eV (1.5% of their mean size) and at most 0.08, and 12 shifts at 6 neutral ones by a mean 0.04 eV (6%) and at most 0.15, at a deep defect in silicon. A cutoff of 600 eV with harder PAW files for the light elements moved 20 shifts by a mean 0.01 eV (0.7%). Like atoms' core levels in the perfect cells differ by up to 0.04 eV, and mostly by under 0.01, so a shift of under 0.1 eV means little. Searching 61 defects again, with three times the random moves, found a lower state at 7 of their 183 stable charges (4%).", "notes": ["H has no core level."], "lines": [{"line": "Sr 3d", "atom": "Sr1", "which": "the defect's own Sr", "neighbours_in_r²SCAN": "8 O at 2.26 to 3.07 Å", "Bader_charge_in_r²SCAN_e": 1.59, "against": "the line of Sr_Hf(-2) in the same crystal", "shift_eV": {"r²SCAN": 0.23, "HSE06": 0.24, "PBEsol": 0.21}, "agreement_between_methods": "The three methods agree on the sign. They span 0.03 eV, or 13% of their mean size.", "parts_in_r²SCAN_eV": {"initial_state": 0.21, "screening": 0.02}, "alignment_and_images_included_in_r²SCAN_eV": 0.15, "reference_sites_in_r²SCAN": [{"neighbours": "8 O at 2.26 to 3.09 Å", "Bader_charge_e": 1.58}]}, {"line": "O 1s", "atom": "O3", "which": "an O that is bonded to H, and is on or near a site of its own, 1.0 Å from the nearest part of the defect", "neighbours_in_r²SCAN": "1 H at 0.97 Å, 1 Hf at 2.10 Å, 1 Zr at 2.26 Å and 1 Sr at 2.43 Å", "Bader_charge_in_r²SCAN_e": -1.36, "against": "the line of O on the same kind of site in the perfect crystal", "shift_eV": {"r²SCAN": 1.95, "HSE06": 1.96, "PBEsol": 1.77}, "shift_from_the_mean_line_of_all_its_sites_eV": {"r²SCAN": 1.73, "HSE06": 1.72, "PBEsol": 1.54}, "agreement_between_methods": "The three methods agree on the sign. They span 0.19 eV, or 10% of their mean size.", "parts_in_r²SCAN_eV": {"initial_state": 1.15, "screening": 0.8}, "alignment_and_images_included_in_r²SCAN_eV": -0.18, "reference_sites_in_r²SCAN": [{"share": 0.25, "neighbours": "2 Hf at 2.12 to 2.24 Å and 2 Zr at 2.15 to 2.26 Å", "Bader_charge_e": -1.34, "shift_from_the_mean_eV": 0.21}, {"share": 0.25, "neighbours": "2 Hf at 2.13 to 2.25 Å and 2 Zr at 2.13 to 2.26 Å", "Bader_charge_e": -1.34, "shift_from_the_mean_eV": 0.23}, {"is_this_atom's": true, "share": 0.25, "neighbours": "2 Hf at 2.04 to 2.13 Å and 1 Zr at 2.17 Å", "Bader_charge_e": -1.32, "shift_from_the_mean_eV": -0.22}, {"share": 0.25, "neighbours": "2 Zr at 2.04 to 2.16 Å and 1 Hf at 2.13 Å", "Bader_charge_e": -1.32, "shift_from_the_mean_eV": -0.22}]}, {"line": "O 1s", "atom": "O6", "which": "of the O at and around the defect, the one with the largest negative initial-state shift, which is on or near a site of its own, 2.3 Å from the nearest part of the defect", "neighbours_in_r²SCAN": "1 Zr at 1.99 Å, 1 Hf at 2.02 Å and 1 Sr at 2.26 Å", "Bader_charge_in_r²SCAN_e": -1.31, "against": "the line of O on the same kind of site in the perfect crystal", "shift_eV": {"r²SCAN": -0.64, "HSE06": -0.66, "PBEsol": -0.6}, "shift_from_the_mean_line_of_all_its_sites_eV": {"r²SCAN": -0.86, "HSE06": -0.9, "PBEsol": -0.83}, "agreement_between_methods": "The three methods agree on the sign. They span 0.06 eV, or 9% of their mean size.", "parts_in_r²SCAN_eV": {"initial_state": -0.69, "screening": 0.05}, "alignment_and_images_included_in_r²SCAN_eV": -0.17, "reference_sites_in_r²SCAN": [{"share": 0.25, "neighbours": "2 Hf at 2.12 to 2.24 Å and 2 Zr at 2.15 to 2.26 Å", "Bader_charge_e": -1.34, "shift_from_the_mean_eV": 0.21}, {"share": 0.25, "neighbours": "2 Hf at 2.13 to 2.25 Å and 2 Zr at 2.13 to 2.26 Å", "Bader_charge_e": -1.34, "shift_from_the_mean_eV": 0.23}, {"is_this_atom's": true, "share": 0.25, "neighbours": "2 Hf at 2.04 to 2.13 Å and 1 Zr at 2.17 Å", "Bader_charge_e": -1.32, "shift_from_the_mean_eV": -0.22}, {"share": 0.25, "neighbours": "2 Zr at 2.04 to 2.16 Å and 1 Hf at 2.13 Å", "Bader_charge_e": -1.32, "shift_from_the_mean_eV": -0.22}]}], "structure_in_r²SCAN": {"shape": "One Sr lies on a 7-fold site of Hf, with 8 O at 2.26 to 3.07 Å and 1 H at 2.82 Å. One H lies between the sites, with 1 O at 0.97 Å. Those two atoms are 2.82 Å apart.", "largest_force_eV_per_Å": 0.03, "triplet_above_the_closed_shell_at_this_structure_and_k_point_eV": 4.61, "nearest_and_most_shifted_atoms": {"columns": "atom, x, y and z (Å from the defect's middle), Bader charge (e), and initial-state shift (eV; Hf 4f, O 1s, Sr 3d and Zr 3d) from its own site in the perfect crystal, or for one of the defect's own atoms from its reference", "rows": ["Sr1 -1.384 -0.209 0.189 +1.59 +0.21", "H2 1.384 0.210 -0.189 +0.63 –", "O3 0.697 0.788 -0.566 -1.36 +1.15", "O4 2.455 -1.151 -1.101 -1.36 -0.08", "O5 3.167 1.498 -0.501 -1.33 -0.15", "O6 -2.253 1.670 -0.706 -1.31 -0.69", "O7 -2.814 -1.391 1.547 -1.32 -0.56", "Zr8 1.037 -0.325 -2.507 +2.65 -0.16", "Hf9 1.432 2.608 0.184 +2.64 -0.04", "O10 -2.996 -1.406 -1.184 -1.33 -0.43", "O11 -0.688 0.770 2.306 -1.30 -0.53", "O12 0.053 -1.701 1.519 -1.33 -0.53", "O13 -0.055 -1.747 -1.212 -1.35 -0.57", "O14 2.627 -1.221 1.396 -1.35 -0.15", "O15 1.891 1.464 1.940 -1.34 -0.17", "Hf16 4.048 -0.239 0.150 +2.64 -0.14", "Zr17 -1.632 2.465 -2.422 +2.65 -0.38"]}, "references": {"Sr_Hf(-2)": "One Sr lies on a 7-fold site of Hf, with 8 O at 2.26 to 3.09 Å."}, "primitive_cell_Å": ["0.0000 5.0511 0.0000", "-0.0077 0.0000 5.0781", "5.2654 0.0000 -0.0080"], "supercell_matrix": [[-2, 1, -1], [1, -2, -1], [-1, -2, 1]], "nearest_image_Å": 12.5}, "run_times": ["r²SCAN relaxation in VASP, with core levels and a triplet's single point, 2 runs (144 to 145 atoms): 1,354 to 1,385 s each on 16 vCPUs (AMD EPYC).", "r²SCAN relaxation of the perfect cell in VASP, with core levels (144 atoms): 748 s on 16 vCPUs (AMD EPYC).", "r²SCAN single point in VASP, and its Bader charges in critic2, 3 runs (144 to 145 atoms): 196 to 243 s each on 16 vCPUs (AMD EPYC).", "r²SCAN single points without a core hole and with each, in VASP, from a semilocal warm-up, 3 runs (144 to 145 atoms): 310 to 1,071 s each on 16 vCPUs (AMD EPYC, Intel Xeon).", "HSE06 single point without a core hole, in VASP, from a semilocal warm-up, 3 runs (144 to 145 atoms): 1,276 to 1,634 s each on 16 vCPUs (AMD EPYC).", "HSE06 single point with a core hole, in VASP, from a semilocal warm-up, 8 runs (144 to 145 atoms): 953 to 1,908 s each on 16 vCPUs (AMD EPYC, Intel Xeon).", "PBEsol single points without a core hole and with each, in VASP, from a semilocal warm-up, 3 runs (144 to 145 atoms): 391 to 523 s each on 16 vCPUs (AMD EPYC).", "PBEsol single point without a core hole, in VASP, from a semilocal warm-up (144 atoms): 122 s on 16 vCPUs (AMD EPYC)."]}